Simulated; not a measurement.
{"formula": "NiTa2O6", "space_group": "P321", "property": "orbital make-up of the electronic states", "method": {"name": "r²SCAN+U (U = 2.4 eV on Ni), with Löwdin's projections of the states", "program": "our DFT code", "known_error": "In our tests on eleven compounds of Cr to Ni, VASP's U, which acts on other orbitals than our DFT code's, gave the d states 1 to 9 points more of the valence edge, in one made the lowest empty state another band's, and moved the d states' centre up by up to 0.4 eV and the anion's p down by up to 0.6 in the five where those were compared, while another choice of orbitals often changes a share by 10 to 60% of itself."}, "notes": ["Our DFT code projects the states on free atoms' orbitals, made orthogonal by Löwdin's method, and our own script averages over energy, so counts and shares are approximate.", "A shell's centre is the mean energy of the middle 80% of its filled states, over all its element's atoms, and its marks are the means around their 10% and 90% points. Its count includes its share of the bonds, so a formally empty shell has one too.", "What a shell has below the lowest energy that is counted, as in the 2s bands of N, O and F, is left out, so its count can be short.", "Energies are from the valence-band top, and states are counted down to −12 eV. A shell may have gaps between its marks, so its centre is a mean and needn't be a level. Weight in a distant band can pull a mark far out, and the centre too.", "The U lowers the filled states of the shell that it acts on and raises the empty ones, so these figures depend on its size.", "The shares of the highest filled and the lowest empty state are means over any states that are degenerate with them. Those within 0.3 eV can differ, since a flatter band nearby can outweigh that state.", "The rest of the states lies in shells that aren't named, such as most elements' outer s, or in no orbital, as between the atoms. Most metals' empty p shells aren't projected on, so their neighbours' counts and shares take in part of that weight.", "These states are calculated without spin–orbit coupling, which would split Ta 5d.", "The remaining notes are on the crystal's structure and ground state.", "In our tests on oxides of divalent Mn or Ni, the gap in r²SCAN with a U was mostly too narrow, by up to 1.8 eV.", "With spin–orbit coupling a gap in r²SCAN+U is usually too narrow, so it needn't be nearer the real one than the gap without.", "r²SCAN+U can choose the wrong magnetic order, or give one to a crystal that really has none."], "caution": "The crystal's structure or ground state is in some doubt; see the notes after the results.", "values": {"filled_shells": {"Ni 3d": {"electrons_per_atom": 8.2, "centre_eV": -2.5, "lower_mark_eV": -5.3, "upper_mark_eV": -0.7}, "Ta 5d": {"electrons_per_atom": 2.3, "centre_eV": -4.27, "lower_mark_eV": -5.9, "upper_mark_eV": -1.7}, "O 2p": {"electrons_per_atom": 5.0, "centre_eV": -3.0, "lower_mark_eV": -5.6, "upper_mark_eV": -0.8}}, "shares_within_0.3_eV_of_the_valence_band_top_percent": {"O 2p": 71, "Ni 3d": 24, "Ta 5d": 3, "the rest": 2}, "shares_within_0.3_eV_of_the_conduction_band_bottom_percent": {"Ta 5d": 69, "Ni 3d": 20, "O 2p": 8, "the rest": 3}, "shares_of_the_highest_filled_state_percent": {"O 2p": 73, "Ni 3d": 23, "Ta 5d": 1, "the rest": 2}, "shares_of_the_lowest_empty_state_percent": {"Ta 5d": 64, "Ni 3d": 29, "O 2p": 5, "the rest": 2}, "other_spins_edge_below_the_valence_band_top_eV": 0.22, "other_spins_edge_above_the_conduction_band_bottom_eV": 0.01, "top_and_bottom_have_opposite_spins": true}, "structure": {"cell": {"a": 8.646, "c": 4.571}, "sites": [["Ni", "1a", 0, 0, 0], ["Ni", "2d", "1/3", "2/3", 0.4952], ["Ta", "3e", 0.6376, 0, 0], ["Ta", "3f", 0.3034, 0, 0.5], ["O", "6g", 0.1021, 0.5427, 0.7385], ["O", "6g", 0.1103, 0.8796, 0.7643], ["O", "6g", 0.2118, 0.7793, 0.2572]], "relaxed_in": "r²SCAN+U (U = 2.4 eV on Ni)", "starting_structure": "a calculated one from the Alexandria database"}, "ground_state": {"method": "r²SCAN+U", "program": "our DFT code", "energy_above_hull_meV_per_atom": 0, "magnetic_order": "ferrimagnetic", "kind_of_order_is_decided_in_this_method": false}, "notes_on_the_results": {"notes": ["The remaining notes are on the crystal's structure and ground state.", "The magnetic order is undecided, since the lowest states are too close to rank with confidence.", "The gap depends on the order: in r²SCAN+U and on the same k-points, another state, with opposed spins and no net moment, has a gap that is 0.12 eV wider."]}, "run_times": {"this_property": ["Our DFT code, r²SCAN+U single point with density of states (27 atoms, 96 k-points, 768-point k-mesh for the density of states, spin-polarised): 2.7 min on 16 vCPUs (AMD EPYC)."]}}